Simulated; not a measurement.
{"formula": "TlSn2Br5", "space_group": "I4/mcm", "property": "phonon spectrum", "method": {"name": "harmonic phonons by finite displacements in r²SCAN+rVV10", "program": "The DFT code for the forces and phonopy 4.13 for the interpolation, with our own scripts for the force constants and sums", "known_error": "In our tests of r²SCAN on insulators without moments, the highest optical frequency at Γ, without any longitudinal shift, was typically 1.3% from the measured one (91 crystals) and the entropy at 298 K 1.2% (62), with nine in ten within about 6 and 4%, but one soft polar mode was 30% too low."}, "notes": ["The force constants are from frozen waves at 4 distinct wavevectors, on a superlattice that is at least 16 Å across.", "The LO–TO splitting is from Born charges and ε∞ found by perturbation theory with r²SCAN.", "The optical frequencies at Γ are without the shift of the longitudinal modes.", "The sums over the modes are given whether or not the crystal survives to each temperature, and leave out anharmonicity and thermal expansion.", "An instability between the calculated wavevectors could be missed, as could a weak one to a uniform strain.", "The Debye temperature is that of a Debye spectrum with the same mean frequency, and can lie far from the usual one, which rests on the sound waves.", "The dispersion's lines are in the reciprocal axes of the conventional cell, and run from Γ up to the wave that doubles the primitive cell. A point with * is interpolated, which is least sure for the lowest branches, and can make a real mode imaginary. At ζ = 0 the longitudinal modes have their shift for that direction.", "Wavevectors q are in the reciprocal axes of the conventional cell.", "The vibrations are calculated without spin–orbit coupling, which can shift them with such heavy atoms.", "The remaining notes are on the crystal's structure and ground state.", "Without spin–orbit coupling, the gap in r²SCAN+rVV10 of a halide of Tl or Pb is typically about 10% too narrow."], "caution": "Some of these results are doubtful; see the notes after them.", "structure": {"cell": {"a": 8.291, "c": 14.249}, "sites": [["Tl", "4a", 0, 0, 0.25], ["Sn", "8h", 0.1749, 0.6749, 0], ["Br", "4c", 0, 0, 0], ["Br", "16l", 0.1604, 0.6604, 0.3606]], "relaxed_in": "r²SCAN+rVV10", "starting_structure": "a calculated one from the Materials Project"}, "values": {"has_imaginary_modes": null, "highest_frequency_cm-1": 186, "optical_frequencies_at_gamma_cm-1": [14, 14, 27, 27, 33, 33, 35, 38, 42, 47, 48, 51, 51, 53, 53, 54, 57, 67, 72, 72, 74, 74, 75, 76, 77, 80, 80, 80, 84, 89, 94, 98, 98, 109, 111, 121, 121, 130, 137, 137, 147, 150, 150, 159, 175], "highest_longitudinal_frequency_at_gamma_cm-1": 184, "frequencies_at_zone_boundary_cm-1": {"q = (1/2, 1/2, 0)": [9, 11, 26, 27, 28, 29, 35, 35, 36, 37, 41, 43, 45, 46, 48, 51, 56, 56, 58, 58, 59, 63, 69, 70, 76, 77, 78, 78, 80, 81, 88, 91, 94, 100, 105, 106, 109, 118, 119, 122, 132, 140, 142, 145, 149, 151, 165, 172], "q = (0, 0, 1)": [10, 10, 28, 28, 29, 29, 33, 37, 37, 41, 42, 43, 47, 47, 48, 49, 55, 56, 56, 59, 59, 71, 72, 72, 75, 76, 76, 79, 79, 80, 84, 87, 87, 98, 100, 100, 101, 114, 122, 122, 126, 132, 132, 144, 150, 150, 178, 186], "q = (1/2, 0, 1/2)": [24, 24, 28, 28, 33, 33, 36, 36, 41, 41, 44, 44, 46, 46, 52, 52, 56, 56, 58, 58, 62, 62, 68, 68, 73, 73, 76, 76, 83, 83, 89, 89, 97, 97, 105, 105, 113, 113, 121, 121, 130, 130, 146, 146, 155, 155, 170, 170]}, "dispersion_cm-1": {"(ζ, 0, 0)": {"ζ = 0": [0, 0, 0, 14, 27, 27, 32, 33, 35, 38, 42, 47, 48, 51, 51, 53, 53, 54, 57, 67, 72, 72, 72, 74, 75, 76, 77, 80, 80, 80, 84, 89, 94, 95, 98, 109, 111, 114, 121, 128, 130, 137, 137, 147, 150, 159, 169, 175], "ζ = 1/2*": [24, 25, 27, 28, 31, 34, 36, 38, 40, 41, 43, 43, 45, 47, 50, 52, 55, 56, 58, 58, 65, 65, 66, 67, 73, 75, 75, 76, 80, 84, 89, 90, 95, 102, 102, 105, 112, 113, 116, 127, 129, 131, 145, 147, 148, 161, 167, 172], "ζ = 1": [10, 10, 28, 28, 29, 29, 33, 37, 37, 41, 42, 43, 47, 47, 48, 49, 55, 56, 56, 59, 59, 71, 72, 72, 75, 76, 76, 79, 79, 80, 84, 87, 87, 98, 100, 100, 101, 114, 122, 122, 126, 132, 132, 144, 150, 150, 178, 186]}, "(ζ, ζ, 0)": {"ζ = 0": [0, 0, 0, 14, 27, 27, 32, 33, 35, 38, 42, 47, 48, 51, 51, 53, 53, 54, 57, 67, 72, 72, 72, 74, 75, 76, 77, 80, 80, 80, 84, 89, 94, 95, 98, 109, 111, 114, 121, 128, 130, 137, 137, 147, 150, 159, 169, 175], "ζ = 1/4*": [15, 18, 22, 28, 28, 30, 33, 35, 36, 40, 40, 41, 42, 47, 48, 49, 55, 60, 60, 62, 64, 68, 68, 71, 72, 78, 78, 79, 80, 81, 89, 90, 90, 103, 105, 105, 107, 118, 121, 128, 129, 139, 145, 147, 148, 153, 169, 173], "ζ = 1/2": [9, 11, 26, 27, 28, 29, 35, 35, 36, 37, 41, 43, 45, 46, 48, 51, 56, 56, 58, 58, 59, 63, 69, 70, 76, 77, 78, 78, 80, 81, 88, 91, 94, 100, 105, 106, 109, 118, 119, 122, 132, 140, 142, 145, 149, 151, 165, 172]}, "(0, 0, ζ)": {"ζ = 0": [0, 0, 0, 14, 14, 27, 27, 33, 33, 35, 38, 47, 48, 51, 51, 53, 53, 54, 57, 57, 67, 72, 72, 74, 74, 76, 76, 77, 80, 80, 80, 89, 94, 94, 98, 98, 109, 111, 121, 121, 130, 137, 137, 147, 150, 150, 175, 184], "ζ = 1/2*": [10, 10, 17, 17, 25, 29, 29, 34, 35, 35, 40, 45, 48, 50, 50, 55, 55, 55, 56, 58, 63, 63, 72, 75, 75, 76, 77, 78, 80, 84, 84, 87, 88, 96, 99, 99, 104, 113, 122, 122, 128, 135, 135, 146, 150, 150, 177, 185], "ζ = 1": [10, 10, 28, 28, 29, 29, 33, 37, 37, 41, 42, 43, 47, 47, 48, 49, 55, 56, 56, 59, 59, 71, 72, 72, 75, 76, 76, 79, 79, 80, 84, 87, 87, 98, 100, 100, 101, 114, 122, 122, 126, 132, 132, 144, 150, 150, 178, 186]}}, "density_of_states": {"bin_width_cm-1": 10, "percent_of_modes": [0, 2, 8, 10, 11, 10, 9, 10, 8, 4, 6, 3, 5, 3, 5, 2, 2, 3, 0]}, "mean_frequency_cm-1": 79, "mean_frequency_by_element_cm-1": {"Tl": 35, "Sn": 75, "Br": 89}, "debye_temperature_of_the_mean_frequency_K": 151, "widest_gap_cm-1": 0, "zero_point_energy_meV_per_atom": 14.7, "vibrational_free_energy_meV_per_atom": {"50 K": 12, "100 K": 1, "200 K": -36, "298 K": -86, "600 K": -282, "1000 K": -603}, "vibrational_entropy_J_per_K_mol_atoms": {"50 K": 13.7, "100 K": 27.3, "200 K": 43.4, "298 K": 53.1, "600 K": 70.4, "1000 K": 83.1}, "isochoric_heat_capacity_J_per_K_mol_atoms": {"50 K": 16.5, "100 K": 22.0, "200 K": 24.1, "298 K": 24.6, "600 K": 24.8, "1000 K": 24.9}, "isochoric_specific_heat_at_298_K_J_per_g_K": 0.234, "mean_on_site_force_constant_N_per_m": {"Tl": 17, "Sn": 55, "Br": 44}, "rms_displacement_along_one_axis_at_298_K_Å": null, "rms_displacement_along_one_axis_at_0_K_Å": null, "rms_displacement_by_axis_at_298_K_Å": null}, "ground_state": {"method": "r²SCAN+rVV10", "program": "dft", "energy_above_hull_meV_per_atom": 0, "magnetic_order": "none"}, "notes_on_the_results": {"notes": ["The zone's boundary is listed only where a wave doubles the cell. The softest mode there has 89% of its kinetic energy on Sn, and moves the atoms mostly perpendicular to c. Sn moves furthest.", "The spectrum has no gap wider than 6 cm⁻¹.", "A mode at Γ or on the zone's boundary is too soft, beside the calculation's noise, to be sure of its frequency or that it's real, so the displacements are unsettled and may be far off, and the sums at 50 to 200 K are less sure than the rest."]}, "run_times": {"this_property": ["r²SCAN+rVV10 single point (16 atoms, 4×4×4 k-mesh): 21 s on 4 vCPUs (AMD EPYC).", "r²SCAN+rVV10 single point, 35 runs: from 13 s (16 atoms, 4×4×4 k-mesh) to 42 s (32 atoms, 32 k-points) on 16 vCPUs (AMD EPYC), summing to 16 min.", "r²SCAN DFPT permittivity and Born charges with their ground state (16 atoms, 32 k-points, further k-points of its own for the field's response): 27 s on 16 vCPUs (AMD EPYC).", "phonopy, phonon spectrum and thermal properties from given force constants (16 atoms): 3 s on 4 vCPUs (AMD EPYC).", "phonopy, phonon density of states from given force constants (16 atoms): 2 s on 4 vCPUs (AMD EPYC).", "phonopy, phonon dispersion from given force constants (16 atoms): 2 s on 4 vCPUs (AMD EPYC).", "Together these used 4.6 vCPU-hours."]}}